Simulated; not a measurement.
{"material": "amorphous B₅₅Ca₄₅ oxide", "nominal_atomic_percent": {"B": 24.18, "Ca": 19.78, "O": 56.04}, "how_its_cells_were_made": "The learned potential PET-MAD-S 1.6 cooled 6 melts of about 99 atoms (starting temperature 2300 to 3000 K) at 64 to 83 K/ps, with its pressure corrected to DFT's, to 45% of their starting temperature, and then to 300 K in a few ps. VASP, in r²SCAN+rVV10 without spin, then relaxed each glass's atoms and volume at 0 K. Springs kept the hot anions from pairing. So fast a quench leaves more disorder than a real glass has, and the composition may really crystallise or unmix.", "cell": "Number 5 of 6. One cell's values scatter about the glass's.", "atoms_in_the_cell": {"B": 24, "Ca": 19, "O": 55}, "structure": {"method": "A learned potential's quench, last relaxed in r²SCAN+rVV10 by our DFT code.", "cubic_cell_side_angstrom": 10.311, "positions_angstrom": {"B": [[9.21, 6.04, 9.74], [9.31, 7.9, 4.98], [1.08, 9.4, 9.29], [9.34, 1.23, 0.5], [8.05, 9.58, 6.21], [5.82, 0.74, 0.24], [5.72, 5.2, 1.34], [4.52, 5.17, 4.65], [5.34, 6.8, 9.79], [2.71, 0.21, 3.31], [7.83, 3.36, 6.66], [9.96, 5.81, 3.77], [3.84, 2.98, 7.26], [1.78, 5.71, 4.64], [7.36, 1.31, 4.93], [0.93, 9.28, 7.06], [2.42, 6.14, 6.86], [8.41, 7.17, 1.46], [3.6, 6.31, 2.1], [0.53, 9.89, 4.59], [0.24, 1.38, 2.71], [5.32, 10.16, 5.06], [3.04, 4.01, 0.97], [1.54, 3.83, 6.44]], "Ca": [[4.08, 8.74, 8.37], [3.06, 1.52, 10.18], [7.43, 3.65, 10.17], [5.64, 2.26, 2.89], [2.32, 6.08, 9.53], [9.73, 5.23, 7.26], [7.97, 9.75, 2.69], [5.99, 1.41, 7.71], [0.23, 4.27, 1.22], [3.71, 7.96, 4.95], [2.78, 3.28, 3.75], [7.05, 5.41, 3.79], [2.7, 0.78, 6.16], [9.58, 2.99, 4.6], [9.64, 1.43, 8.12], [6.08, 5.62, 7.27], [4.69, 8.95, 1.67], [1.13, 8.48, 1.93], [8.19, 8.66, 9.12]], "O": [[0.17, 0.84, 4.0], [9.3, 4.81, 3.19], [7.5, 7.28, 2.44], [9.19, 8.21, 1.07], [1.78, 5.01, 7.38], [5.02, 3.99, 4.27], [8.72, 0.39, 9.97], [4.94, 3.73, 7.4], [3.7, 1.78, 7.92], [1.82, 6.7, 5.72], [1.66, 8.41, 9.99], [1.93, 9.59, 4.15], [0.37, 10.07, 6.04], [3.78, 3.12, 1.65], [3.34, 1.19, 3.98], [9.42, 2.57, 0.26], [8.49, 6.43, 8.67], [6.08, 1.94, 9.98], [7.89, 4.47, 5.88], [4.96, 5.99, 2.19], [5.26, 6.18, 5.2], [0.44, 3.03, 6.83], [5.78, 5.51, 10.27], [7.95, 3.45, 8.01], [4.92, 10.2, 9.9], [3.17, 5.46, 4.26], [10.0, 8.74, 4.13], [8.57, 8.28, 6.06], [4.21, 7.32, 10.29], [7.73, 1.91, 3.72], [7.9, 2.07, 6.15], [0.13, 5.52, 9.6], [8.61, 5.94, 0.72], [7.93, 10.26, 5.03], [2.74, 10.28, 1.99], [1.15, 4.45, 5.11], [6.5, 4.24, 1.83], [2.31, 3.74, 10.18], [2.24, 9.07, 7.06], [5.32, 9.4, 3.94], [2.84, 3.18, 6.24], [0.14, 9.04, 8.19], [6.01, 7.4, 8.78], [7.68, 10.04, 7.41], [5.9, 1.16, 5.14], [3.47, 6.66, 7.49], [4.69, 9.75, 6.23], [0.96, 6.14, 3.49], [1.27, 0.43, 9.35], [3.15, 7.48, 2.55], [9.89, 0.67, 1.72], [2.76, 5.35, 1.48], [6.25, 0.37, 1.49], [0.79, 2.6, 2.64], [9.28, 6.54, 4.76]]}}, "density": {"method": "The volume that VASP's r²SCAN+rVV10 gave after the learned potential's quench.", "known_error": "It was 4% from the measured density (root mean square) in 45 oxide glasses and dense films.", "g_per_cm3": 2.88}, "thermal_conductivity": {"method": "Calculated by the harmonic theory of Allen and Feldman, in r²SCAN+rVV10 without spin, by our plane-wave PAW DFT code. That relaxed the cell's atoms again at its volume, to 0.003 eV/Å, and found its force constants by perturbation theory, at 500 eV and Γ. They were interpolated to 4×4×4 wavevectors, with the long-ranged forces of the Born charges. A mode's diffusivity sums its couplings to the others by the heat flux, and we gave that sum's delta function a Gaussian's standard deviation of 1.3 meV, which is four spacings of the lower half of the modes. The modes have Bose–Einstein statistics, and the structure is frozen at every temperature. Anharmonicity, the long free paths of sound waves, any electrons' heat and a film's interfaces are left out.", "known_error": "It usually reads low, and it failed its check on films. For about 55 bulk oxide glasses at room temperature, it gave a median 0.8 of the measured value, and 0.65 to 1.1 for eight in ten. About a quarter of those were measured as diffusivities, which we multiplied by our own heat capacities. For 19 oxide and nitride films the median was 0.8 too, but that range was 0.5 to 1.6, and it predicted the changes between one laboratory's films no better than assuming none. In–Zn and In–Ga–Zn oxides read 0.45 to 0.75, and no oxide of Hf or Zr could be checked. Other temperatures are nearly unchecked, and the cold values can be much lower still, as Si₃N₄'s was at 100 K.", "at_300_k_w_per_m_k": 0.825, "along_x_y_and_z_at_300_k_w_per_m_k": [0.817, 0.838, 0.819], "by_temperature_w_per_m_k": {"100 K": 0.5, "150 K": 0.652, "200 K": 0.736, "250 K": 0.788, "300 K": 0.825, "400 K": 0.873, "500 K": 0.904, "600 K": 0.926}}, "dielectric_response": {"method": "Perturbation theory in r²SCAN+rVV10 by our DFT code, on a shifted 2×2×2 mesh, with the ions' part from the harmonic modes at Γ. One soft mode can dominate that part in a cell.", "known_error": "These weren't themselves checked against measurements. In 356 oxide cells both constants were a median 2% above those of a method in VASP, whose static constant erred by about 25% against measured oxides. That one was 1.6 to 1.8 times too high for five of nine films with much La or Zr, and only 0.4 to 0.6 of the four highest measured constants, those of Nb₂O₅, SrTa₂O₆, LaLuO₃ and a bismuth borate.", "electronic_dielectric_constant": 2.85, "static_dielectric_constant": 11.9, "mean_born_charges_e": {"B": 2.13, "Ca": 2.41, "O": -1.76}}, "run_times": ["r²SCAN+rVV10 relaxation, perturbation theory with a field and Allen–Feldman sums in our DFT code (98 atoms): 355 s on 16 vCPUs (AMD EPYC)."]}